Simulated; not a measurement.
{"formula": "Ba4Sn3O10", "space_group": "I4/mmm", "property": "point defect", "of": {"defect": "F on O's site", "site": ["O", "4e", 0, 0, 0.2078]}, "method": {"name": "r²SCAN supercell at one k-point, searched from several starting structures in PBEsol, relaxed in VASP, given its energies by single points in our DFT code, corrected for its size, and set against HSE06's band edges", "program": "VASP 6.6.1 for the supercells' structures, with our DFT code for their energies, our DFT code for the band edges and the permittivity, and pydefect 0.10.1 for the correction", "known_error": "Twenty donors' levels were 0.15 eV from measured ones on average, but the seven deeper than 0.1 eV were 0.4 off and the worst 1.4; formation energies were 0.5 eV off for Schottky and Frenkel pairs, nearly all in halides, and a like calculation of neutral oxygen vacancies was 0.8 eV off. All those tests but the oxygen vacancies' had VASP's energies for the supercells, and not our DFT code's. The cells weren't relaxed again in our DFT code, which would usually change the energies only slightly."}, "notes": ["The remaining notes are on the crystal's structure and ground state.", "The gap of an oxide of Zn, Cd, In or tetravalent Sn in r²SCAN is often half the real one."], "caution": "Some of these results are doubtful; see the notes after them.", "values": {"host_band_gap_eV": 3.13, "stable_charges": [1, 0], "transition_levels": [{"charges": "+1/0", "above_valence_band_eV": 3.11, "below_conduction_band_eV": 0.01, "kind": "shallow donor"}], "formation_energy_with_fermi_level_at_valence_band_top_eV": {"+1": -2.37, "0": 0.74}, "formation_energy_with_fermi_level_in_mid_gap_eV": -0.8, "growth_for_these_energies": {"favours_the_defect": "most", "chemical_potentials_from_elements_at_0_K_eV": {"F": -4.86, "O": -3.16}, "in_equilibrium_with": ["elemental Sn", "solid BaSnO₃ from the Materials Project", "solid BaF₂ from the Materials Project"]}}, "structure": {"cell": {"a": 4.143, "c": 29.83}, "sites": [["Ba", "4e", 0, 0, 0.2969], ["Ba", "4e", 0, 0, 0.4313], ["Sn", "2a", 0, 0, 0], ["Sn", "4e", 0, 0, 0.1387], ["O", "4c", 0, 0.5, 0], ["O", "4e", 0, 0, 0.0692], ["O", "4e", 0, 0, 0.2078], ["O", "8g", 0, 0.5, 0.1379]], "relaxed_in": "r²SCAN", "starting_structure": "a calculated one from the Alexandria database"}, "ground_state": {"method": "r²SCAN", "program": "our DFT code", "energy_above_hull_meV_per_atom": 0, "magnetic_order": "none"}, "notes_on_the_results": {"notes": ["Charges from +1 to −1 were calculated, in a supercell of 85 atoms whose images lie 9.3 Å apart. There, at one mean-value k-point, away from Γ, VASP relaxed twelve defect structures with PBEsol, and then, with r²SCAN, the best at each charge that the defect held. A relaxation stops, often at its first step in the second functional, once it is predicted to gain under 4 meV more in the first or 8 meV in the second, and that gain is counted. One that runs out of steps may have up to 50 meV left. The size correction (after Kumagai and Oba) uses a static permittivity of 14.9 to 18.6 by axis. Of three sites it is on the one that is lowest at a charge of +1, by 0.30 and 0.39 eV in PBEsol. Its other charges were started only there, and on another site its levels may differ. Of the four sites that O has, only three were calculated.", "Aligned by the mean electrostatic potential, HSE06's valence-band top lies 0.82 eV below r²SCAN's, and its conduction-band bottom 0.14 eV above r²SCAN's, whose gap is 2.17 eV with the supercell's settings. These values leave out spin–orbit coupling, which hardly changes the ground state's gap. Unless it is said below, a deep level stays put while those edges move, so its depth changes by that edge's shift.", "The formation energies and levels are from single points in our DFT code with r²SCAN, at the same k-point, on the structures that VASP relaxed: the perfect cell's and the defect's at charges of +1 and −1. The elements' energies are our DFT code's too, as the chemical potentials are. The structures, the spins, the orbitals that decide which states count and the band masses are VASP's. So are r²SCAN's own gap and band edges above.", "The level (+1/0) is shallow: no deeper state of its electron was found by a search that began in PBEsol, and a hydrogen-like model with a calculated band mass of 0.34 free-electron masses binds it by roughly 0.015 eV.", "At a charge of +1, it has 1 Sn at 2.23 Å and 5 Ba at 2.70 to 3.01 Å, where O had 1 Sn at 2.06 Å and 5 Ba at 2.66 to 2.93 Å.", "At a charge of −1 the extra electrons spread widely from each of the search's usual starting structures that settled in PBEsol, whose conduction band lies too low. So three distorted starting structures were relaxed again at a k-point where that band lies 1.40 eV higher. The lowest structure that kept those electrons localised was relaxed in r²SCAN at the usual k-point, and kept them there too.", "With the Fermi level at the valence-band top, the formation energy is 5.42 eV at a charge of −1. By these runs that charge is never stable, and in a larger cell the defect may not keep it.", "F₂ and O₂ are taken as no richer than at 1000 K and 1 bar, and all else is at 0 K. With the Fermi level less than 2.37 eV above the valence-band top its energy is below zero, so it would form until it had pushed the Fermi level back.", "Only the nearest neighbours are listed, so longer bonds may be left out. HSE06 often makes so wide a gap too narrow, by a few tenths of an eV or, in the widest, by over 2 eV, so levels may lie further from one edge or both than is given, and one just inside the true gap may be missed. The edges' error also passes into the formation energies of charged states, and of those with a shallow or localised carrier."]}, "run_times": {"this_property": ["Our DFT code, r²SCAN single point, 4 runs: from 8 s (17 atoms, 49 k-points) to 29 s (85 atoms, 1 k-point, charged cell) on 4 vCPUs, summing to 90 s.", "Our DFT code, HSE06 single point with band energies (17 atoms, 49 k-points, bands at 2 k-points): 71 s on 16 vCPUs (AMD EPYC).", "Our DFT code, r²SCAN single point with band energies (17 atoms, 81 k-points, bands at 4 k-points): 13 s on 4 vCPUs (AMD EPYC).", "Our DFT code, r²SCAN DFPT Γ-point phonons, permittivity and Born charges with their ground state (17 atoms, 81 k-points, further k-points of its own for the field's response): 46 s on 16 vCPUs (AMD EPYC).", "pydefect, finite-size charge corrections, 13 runs: 2 to 3 s each on 4 vCPUs (AMD EPYC), summing to 30 s.", "Its runs, timed or not, include those on the perfect crystal, and any on an element, but not those behind its hull of competing phases."]}}